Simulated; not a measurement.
{"formula": "CaMgO2", "space_group": "Pnma", "property": "Seebeck coefficient against doping and temperature", "of": {"carriers": "holes"}, "method": {"name": "Boltzmann equation at a constant relaxation time, on HSE06's bands with spin–orbit coupling, as our own script fitted them to its levels and r²SCAN's", "program": "The DFT code and BoltzTraP2 26.3.1", "known_error": "In our only tests with gaps over 1 eV in r²SCAN, on three oxides and TiCoSb, whose gaps reach 2.2 eV, it fell short of all 14 measured coefficients, typically by a third. Our checks add no k-points between the lines that a note describes, so a value can occasionally be off by several times what they show, above all where many bands cross near an edge, as in a supercell."}, "notes": ["Each mass is that of one parabolic band with as many holes and the same conductivity or Seebeck coefficient.", "While one sign of carrier conducts, the coefficient depends on how the relaxation time changes with energy, and not on its length. The second set of values has scattering in proportion to the density of states, which in doped crystals missed measurements by more, nearly always falling short, and sometimes had the wrong sign.", "Doping only moves the Fermi level in the static crystal's bands, which is crude at 10²¹ per cm³. Phonon drag and polarons are left out, and whether the crystal can be so doped or so heated isn't calculated.", "The remaining notes are on the crystal's structure and ground state.", "The gap in r²SCAN is typically 20 to 30% too narrow, by our tests."], "caution": "Some of these results are doubtful; see the notes after them.", "values": {"net_doping_per_cm3": [1e+18, 1e+19, 1e+20, 1e+21], "seebeck_coefficient_microvolt_per_K": {"300 K": [672, 474, 280, 111], "600 K": [759, 561, 363, 174], "900 K": [797, 599, 401, 204]}, "seebeck_coefficient_with_scattering_by_density_of_states_microvolt_per_K": {"300 K": [618, 421, 230, 79], "600 K": [726, 528, 333, 160], "900 K": [787, 589, 392, 206]}, "seebeck_coefficient_by_axis_microvolt_per_K": {"a": {"300 K": [675, 477, 282, 113], "600 K": [762, 563, 366, 176], "900 K": [799, 601, 403, 206]}, "b": {"300 K": [645, 447, 251, 66], "600 K": [701, 502, 304, 102], "900 K": [730, 531, 333, 132]}, "c": {"300 K": [null, null, null, null], "600 K": [null, null, null, null], "900 K": [null, null, null, null]}}, "conductivity_over_relaxation_time_1e18_per_ohm_m_s": {"300 K": [0.022, 0.22, 2.1, 20], "600 K": [0.02, 0.2, 2.0, 19], "900 K": [0.019, 0.19, 1.9, 18]}, "conductivity_over_relaxation_time_by_axis_1e18_per_ohm_m_s": {"a": {"300 K": [0.061, 0.61, 6.0, 57], "600 K": [0.057, 0.57, 5.7, 55], "900 K": [0.054, 0.54, 5.4, 53]}, "b": {"300 K": [0.0033, 0.033, 0.32, 2.3], "600 K": [0.0022, 0.022, 0.21, 1.6], "900 K": [0.0015, 0.015, 0.15, 1.2]}, "c": {"300 K": [null, null, null, null], "600 K": [null, null, null, null], "900 K": [null, null, null, null]}}, "fermi_level_below_the_valence_band_top_eV": {"300 K": [-0.14, -0.08, -0.01, 0.08], "600 K": [-0.33, -0.21, -0.09, 0.06], "900 K": [-0.54, -0.36, -0.18, 0.02]}, "conductivity_mass_in_electron_masses": {"300 K": [1.3, 1.3, 1.3, 1.4], "600 K": [1.4, 1.4, 1.4, 1.5], "900 K": [1.5, 1.5, 1.5, 1.6]}, "seebeck_mass_in_electron_masses": {"300 K": [4.0, 4.0, 4.0, 4.1], "600 K": [3.9, 3.9, 3.9, 3.8], "900 K": [3.5, 3.5, 3.5, 3.3]}, "highest_power_factor_over_relaxation_time_1e10_W_per_m_K2_s": {"300 K": 25, "600 K": 57, "900 K": 76}, "doping_at_that_power_factor_per_cm3": {"300 K": 6e+20, "600 K": 1e+21, "900 K": 1e+21}, "seebeck_coefficient_at_that_power_factor_microvolt_per_K": {"300 K": 142, "600 K": 174, "900 K": 204}, "gap_of_these_bands_eV": 4.98}, "structure": {"cell": {"a": 5.503, "b": 3.222, "c": 10.611}, "sites": [["Ca", "4c", 0.095, 0.25, 0.1413], ["Mg", "4c", 0.4057, 0.25, 0.8918], ["O", "4c", 0.1436, 0.25, 0.7526], ["O", "4c", 0.223, 0.25, 0.4856]], "relaxed_in": "r²SCAN", "starting_structure": "a calculated one from the Open Quantum Materials Database"}, "ground_state": {"method": "r²SCAN", "program": "dft", "energy_above_hull_meV_per_atom": 102, "magnetic_order": "none"}, "notes_on_the_results": {"notes": ["The bands are r²SCAN's, corrected by a fit to HSE06's own levels at 42 k-points. Near the edges the fit misses a point that is left out of it by about 3 meV, on average.", "The bands have a gap of 4.98 eV, against a gap of 4.07 eV in r²SCAN with spin–orbit coupling.", "Within 0.3 eV of their top, the valence bands have maxima at Γ (one valley) and at the zone-boundary point k = (0, 0, 0.5) (one valley, 0.02 eV lower). Here k is in the reciprocal axes of the conventional cell. Valleys with a barrier of under 15 meV between them count as one. Where two bands cross, the interpolation can make the crossing look like a valley.", "The sums count the calculated bands' states within 1.2 eV of the band edges, with BoltzTraP2's limit on the Fermi function's argument (fd._FD_XMAX) set to 60. For the second set, our script finds the mean squared velocity at each energy in bins of 0.005 meV, on up to eight randomly shifted k-meshes.", "BoltzTraP2 interpolated the bands from 545 k-points that symmetry leaves distinct, and misses further points near the edges by about 1 meV. The crystal's lattice planes lie up to 10.6 Å apart, so each k-point near a band edge was put on a line of 12 across the zone, at right angles to those planes. As a check, the sums were repeated with lines of half as many, and with a Fourier series that is smoother from one line to the next, each time with other random shifts. That changes the given tables of Seebeck coefficients and conductivities by 1% or less, with a coefficient's size taken as at least 86 μV/K and at most 500. The values along an axis are null wherever it conducts under 2% as well as the best, since the fit's errors of a few meV can exceed the bands' own dispersion along it.", "The values without an axis are for grains of all orientations side by side. It can conduct under 5% as well along b and along c as it does at best, so the coefficient there is of little use.", "The highest power factor is sought among the dopings of 10¹⁷ to 10²¹ per cm³ that give the coefficient the carriers' own sign, and leave the Fermi level within 0.5 eV of the gap. At 600 and 900 K it is still rising at one of those limits."]}, "run_times": {"this_property": ["r²SCAN+SOC single point with band energies, 8 runs (16 atoms, 60 k-points): from 9 s (bands at 12 k-points) to 42 s (bands at 70 k-points) on 16 vCPUs (Intel Xeon), summing to 3.4 min.", "Gaussian-process model of a hybrid's correction to the bands, 3 runs: 2 to 3 s each on 4 vCPUs (Intel Xeon), summing to 7 s.", "HSE06+SOC single point with band energies, 2 runs (16 atoms, 30 k-points, light settings): 2.0 min (bands at 18 k-points) and 2.6 min (bands at 12 k-points) on 16 vCPUs (Intel Xeon).", "r²SCAN+SOC single point with band energies, 2 runs (16 atoms, 60 k-points): 53 s (bands at 108 k-points) and 68 s (bands at 109 k-points) on 16 vCPUs (Intel Xeon).", "BoltzTraP2, band interpolation and Boltzmann transport, 3 runs (16 atoms, 12 bands): from 18 s to 29 s (both of those: 545 irreducible k-points) on 4 vCPUs (AMD EPYC), summing to 74 s.", "BoltzTraP2, band interpolation and search for valleys (16 atoms, 12 bands, 334 irreducible k-points): 3 s on 4 vCPUs (AMD EPYC).", "Together these used 2.8 vCPU-hours."]}}